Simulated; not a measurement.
{"formula": "Cu2MnSnS4", "space_group": "I-42m", "property": "magnetic ordering temperature, exchange couplings and magnons", "method": {"name": "r²SCAN fit to collinear orders' energies, with a classical Monte Carlo", "program": "The DFT code and UppASD 6.0.2", "known_error": "On insulators in our tests, it came within a quarter of the measured ordering temperature for 8 of 17, and was mostly too high."}, "notes": ["These values belong to the calculated collinear order, which may well not be the real one, and another order would have others.", "The couplings are from the energies of collinear orders, with the relaxed crystal held. 12 runs were made, in cells of up to 32 atoms. The k-meshes have 32 to 64 points.", "The model leaves out anisotropy, which can hold a collinear order against a small gain.", "The Curie–Weiss temperature is much rougher than an ordering temperature, and can have the wrong sign where couplings compete.", "A coupling's neighbours are the number of such pairs that an atom of its first site has, on average.", "With the same couplings, quantum spins S would have mean-field and Curie–Weiss temperatures (S + 1)/S times as large as these classical ones.", "For Cr, Mn, Fe and Ni, r²SCAN's couplings are about 1.2 to 2.2 times too strong (judging by Alaei et al., arXiv:2504.15764). Classical spins order too low, which partly hides that in the temperature.", "The values leave out spin–orbit coupling.", "The remaining notes are on the crystal's structure and ground state.", "r²SCAN can choose the wrong magnetic order, or give one to a crystal that really has none."], "caution": "Some of these results are doubtful; see the notes after them.", "values": {"neel_temperature_K": 15, "mean_field_temperature_K": 32, "curie_weiss_temperature_K": -55, "model_keeps_the_order": false, "magnon_bandwidth_meV": null, "mean_spins_with_what_they_induce_μB": {"Mn": 5.0}, "chief_couplings": [{"pair": "Mn–Mn", "distance_Å": 5.48, "neighbours": 4, "spins": "half opposed", "J_meV": -0.9}, {"pair": "Mn–Mn", "distance_Å": 6.65, "neighbours": 8, "spins": "half opposed", "J_meV": -0.28}, {"pair": "Mn–Mn", "distance_Å": 7.76, "neighbours": 4, "spins": "opposed", "J_meV": -2.07}]}, "measured": ["The measured magnetic order of its Mn atoms is antiferromagnetic, with k = (1/2, 0, 1/2), at 2 K, by neutron diffraction, on a single crystal (Fries et al., Physical Review B, 1997).", "The measured Néel temperature of its Mn atoms is 8.8 K, by neutron diffraction and magnetic susceptibility, on a single crystal (Fries et al., Physical Review B, 1997).", "The measured Weiss temperature is −25 K, from the magnetic susceptibility, on a single crystal (Fries et al., Physical Review B, 1997).", "A real order can be non-collinear, or repeat over a longer distance than any of the few arrangements that are calculated.", "A measured Weiss temperature is the intercept of a fit, and depends on the range that is fitted and on the crystal field as well as on the exchange.", "Measured: Curie-Weiss temperature -25 K (for Mn, from the magnetic susceptibility, on a single crystal)."], "structure": {"cell": {"a": 5.484, "c": 10.808}, "sites": [["Cu", "4d", 0, 0.5, 0.25], ["Mn", "2a", 0, 0, 0], ["Sn", "2b", 0, 0, 0.5], ["S", "8i", 0.2481, 0.2481, 0.1349]], "relaxed_in": "r²SCAN", "starting_structure": "a calculated one from the Materials Project"}, "ground_state": {"method": "r²SCAN", "program": "dft", "energy_above_hull_meV_per_atom": 7, "magnetic_order": "antiferromagnetic"}, "notes_on_the_results": {"notes": ["They are fitted to E = −Σ J e·e over pairs of unit vectors, so a positive J favours parallel spins. There are 3 couplings, out to 7.8 Å, which take in those of longer bonds. The fit misses the energies by 0.21 meV per spin, where those energies span 11 meV per spin. So large a misfit could hide weak couplings that matter, so the results are rough.", "All of one atom's couplings add up to: Mn +8.30 meV. In such a sum each counts as positive where it favours this order. In the model, parallel spins lie 11 meV per spin above this order, with the structure held.", "Cooled in UppASD, the model ends in a spiral or canted state, 0.03 meV per spin below this order. That gain is 0.7% of the cooled state's energy. In that state the Mn–Mn pairs at 6.65 Å that are parallel in this order have a mean cosine of +0.17, and the Mn–Mn pairs at 6.65 Å that are opposed in this order have a mean cosine of −0.30. The gain is under twice what the fit misses its own energies by, so it doesn't show which state is really lower.", "In a classical Monte Carlo (UppASD) the cooled state orders at 15 K, against 32 K in mean field. That state isn't the collinear order that was calculated, but is nearly level with it and has no net moment either, so its temperatures are taken for the crystal's. Its layers or chains are hardly coupled, or their couplings cancel, and a lone layer or chain of such spins never quite orders. So the Monte Carlo's figure is only an estimate: the temperature at which the order spreads across the finite sample that was simulated, or across one of its layers. Whether and where the real crystal orders would depend on its anisotropy and on quantum fluctuations, which are left out.", "The remaining notes are on the crystal's structure and ground state.", "Without a U, the gap in r²SCAN of a compound with moments on an open d shell can be several times too narrow."]}, "run_times": {"this_property": ["r²SCAN single point, 8 runs (spin-polarised): from 25 s (16 atoms, 64 k-points) to 1.9 min (32 atoms, 36 k-points) on 16 vCPUs, summing to 8.3 min.", "r²SCAN single point, 4 runs (16 atoms, spin-polarised): from 21 s (64 k-points) to 57 s (60 k-points) on 4 vCPUs (AMD EPYC), summing to 2.4 min.", "UppASD, classical Heisenberg Monte Carlo temperature scan with the model's ground state and spin waves (2 spins and 16 couplings per cell, supercells of some thousands of spins): 73 s on 16 vCPUs (AMD EPYC).", "Together these used 2.7 vCPU-hours."]}}